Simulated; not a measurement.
{"material": "amorphous Al₃₆La₂₄Si₂₃Hf₁₇ oxide", "family": "amorphous high-κ oxides", "design": {"base": "Al", "second": "La", "second_percent": 24, "third": "Si", "third_percent": 23, "fourth": "Hf", "fourth_percent": 17, "nitrogen": 0}, "nominal_atomic_percent": {"Al": 13.33, "Hf": 6.3, "La": 8.89, "O": 62.96, "Si": 8.52}, "method": "One cell of this glass, which learned potentials quenched from the melt and DFT then relaxed. One cell's values scatter about the glass's. Springs kept the hot anions from pairing. So fast a quench leaves more disorder than a real glass has, and the composition may really crystallise or unmix. VASP then calculated the cells in r²SCAN+rVV10 at one k-point, without spin. A cell counts as relaxed if no force is over 0.15 eV/Å. A learned potential proposes how the ions follow a strain or a field, and directions in which it slides are pinned. That can leave one cell's modulus a fifth too high. The moduli are Voigt's averages, an upper bound. Neighbours are counted within 1.32 times the cation's usual distance to its three nearest anions, and their means are over the cations. The mean bond length averages each kind of bond's median. The formation energy is from the elements' crystals and molecules, whose runs had their own cutoff and k-meshes, with no correction. The electrons' responses are plain r²SCAN's. The spectrum is of independent electrons on a finer mesh, with the empty bands raised by HSE06's shift. Tauc's line is fitted where α is 30,000 to 200,000 per cm, and no gap is given where it ends well below the cells' lowest transitions. The index is at 633 nm, from ε∞ in a finite field, with that spectrum's dispersion.", "check_against_measurements": {"summary": "Against measurements on dense films and bulk glasses of oxides and oxynitrides, this method's mean error, and its root-mean-square error in a change, were: density 1% low and 5% (45 cases); Young's modulus 18% low and 21% (29 cases); index 1% high and 3% (34 cases); dielectric constant κ 3% low and 37% (76 cases); Tauc gap 13% low and 23% (31 cases, and 1 with no value). Over amorphous materials of all sorts, they were 1% high and 2% for 50 bond lengths, and 1% high and 13% for 53 coordination numbers. No formation energy or thermal conductivity was compared.", "properties": {"density": {"bar": "met", "least_change_taken_as_resolved": "12%"}, "Young's modulus": {"bar": "missed, with an error in a change of 21% (23% among films), against a bar of 11% and 64% for predicting no change", "least_change_taken_as_resolved": "26%"}, "refractive index": {"bar": "missed, with an error in a change of 4.1% among films, against a bar of 3.5% and 19% for predicting no change", "least_change_taken_as_resolved": "7%"}, "dielectric constant κ": {"bar": "missed, with an error in a change of 37% (45% among films), against a bar of 15% and 90% for predicting no change", "least_change_taken_as_resolved": "57%"}, "Tauc gap": {"bar": "missed, with an error in a change of 23%, against a bar of 9% and 39% for predicting no change", "least_change_taken_as_resolved": "26%"}, "mean bond length": {"bar": "missed, with an error in a change of 2.7% among films, against a bar of 2% and 22% for predicting no change", "least_change_taken_as_resolved": "4%"}, "mean coordination number": {"bar": "missed, with an error in a change of 13% (15% among films), against a bar of 10% and 69% for predicting no change", "least_change_taken_as_resolved": "17%"}}}, "atoms_in_the_cell": {"Al": 13, "Hf": 6, "La": 9, "O": 63, "Si": 9}, "density_g_per_cm3": 5.001, "youngs_modulus_gpa": 115.183, "mean_coordination": 5.297, "mean_bond_length_angstrom": 2.057, "formation_energy_ev_per_atom": -3.404, "bulk_modulus_gpa": 87.71, "shear_modulus_gpa": 44.954, "failures": [], "structure_from_the_learned_potential": {"cubic_cell_side_angstrom": 10.95, "positions_angstrom": {"Al": [[10.114, 3.052, 8.841], [7.475, 9.203, 6.647], [6.717, 7.457, 8.979], [3.78, 9.324, 3.608], [0.229, 4.827, 5.965], [9.733, 0.162, 1.875], [3.473, 8.479, 0.59], [2.447, 5.555, 7.318], [1.469, 1.536, 2.305], [4.042, 0.238, 0.699], [0.489, 6.942, 0.514], [8.138, 1.078, 7.88], [1.253, 2.751, 7.412]], "Hf": [[0.719, 8.858, 2.601], [10.042, 6.02, 3.791], [10.752, 10.528, 7.461], [7.334, 10.179, 10.579], [1.704, 0.187, 4.953], [1.178, 7.789, 5.941]], "La": [[7.098, 4.343, 10.8], [2.914, 3.426, 10.754], [6.698, 4.071, 3.83], [3.885, 9.531, 8.233], [5.41, 6.953, 5.861], [9.533, 6.494, 8.106], [5.612, 0.821, 5.325], [2.904, 4.05, 4.08], [6.896, 7.931, 2.632]], "O": [[5.857, 0.227, 0.856], [9.735, 3.452, 10.567], [2.125, 4.018, 6.459], [8.505, 2.714, 4.009], [5.192, 8.487, 4.127], [10.843, 3.91, 4.309], [7.595, 7.653, 7.441], [1.137, 5.981, 4.752], [9.564, 9.785, 2.996], [0.716, 10.108, 9.195], [7.742, 6.357, 9.827], [3.616, 10.772, 4.637], [0.588, 5.264, 0.157], [1.183, 10.789, 2.913], [6.652, 4.77, 6.375], [10.608, 7.091, 2.07], [4.711, 5.761, 3.799], [4.841, 2.89, 4.612], [9.779, 1.38, 8.349], [1.016, 3.027, 1.283], [5.836, 3.261, 8.52], [3.116, 5.132, 8.823], [6.163, 9.039, 9.462], [10.523, 10.558, 5.278], [3.472, 4.739, 1.82], [1.166, 1.161, 6.709], [1.815, 9.656, 6.58], [4.675, 0.874, 7.715], [6.917, 0.985, 9.192], [10.496, 8.51, 7.083], [2.939, 1.444, 1.329], [10.584, 8.099, 4.414], [7.335, 2.163, 6.737], [8.097, 9.009, 4.993], [4.493, 7.323, 1.563], [3.612, 9.973, 10.443], [10.768, 10.102, 0.801], [10.437, 1.638, 2.598], [5.739, 9.412, 6.632], [6.642, 2.709, 1.663], [6.69, 0.517, 3.325], [8.265, 0.674, 1.108], [8.345, 3.897, 8.437], [1.779, 8.029, 1.081], [8.492, 10.525, 7.112], [10.664, 3.672, 7.22], [9.696, 5.815, 5.787], [9.798, 4.224, 2.112], [4.502, 1.734, 10.211], [10.655, 7.851, 10.199], [3.762, 9.767, 1.915], [3.448, 7.466, 10.011], [0.825, 6.17, 7.317], [5.243, 6.691, 8.371], [8.123, 6.21, 3.63], [9.133, 9.941, 9.65], [2.139, 8.621, 4.054], [1.096, 2.853, 9.146], [4.903, 5.145, 10.54], [1.866, 1.983, 3.995], [6.241, 5.459, 1.825], [3.123, 6.988, 6.532], [7.763, 8.823, 0.88]], "Si": [[4.202, 6.14, 9.507], [7.068, 3.641, 7.422], [5.411, 1.687, 8.889], [10.581, 9.492, 10.224], [9.885, 3.004, 3.343], [9.584, 9.428, 4.582], [4.658, 5.812, 2.108], [6.829, 1.128, 1.864], [10.762, 3.969, 0.752]]}}, "structure_relaxed_by_dft": {"cubic_cell_side_angstrom": 10.93, "positions_angstrom": {"Al": [[10.099, 3.041, 8.833], [7.444, 9.192, 6.646], [6.699, 7.443, 8.969], [3.765, 9.309, 3.602], [0.24, 4.814, 5.959], [9.739, 0.15, 1.87], [3.466, 8.482, 0.582], [2.447, 5.561, 7.309], [1.481, 1.519, 2.302], [4.062, 0.251, 0.693], [0.503, 6.911, 0.518], [8.115, 1.097, 7.848], [1.255, 2.746, 7.406]], "Hf": [[0.705, 8.829, 2.593], [10.019, 5.996, 3.784], [10.712, 10.506, 7.464], [7.362, 10.166, 10.535], [1.667, 0.183, 4.95], [1.155, 7.776, 5.931]], "La": [[7.079, 4.324, 10.752], [2.896, 3.408, 10.737], [6.668, 4.05, 3.804], [3.819, 9.508, 8.212], [5.419, 6.948, 5.841], [9.513, 6.479, 8.09], [5.581, 0.801, 5.31], [2.886, 4.043, 4.065], [6.898, 7.906, 2.598]], "O": [[5.879, 0.21, 0.852], [9.696, 3.465, 10.544], [2.113, 4.022, 6.454], [8.504, 2.769, 4.07], [5.197, 8.485, 4.099], [10.868, 3.897, 4.315], [7.569, 7.637, 7.427], [1.139, 5.982, 4.74], [9.542, 9.756, 2.986], [0.767, 10.074, 9.167], [7.73, 6.35, 9.823], [3.591, 10.74, 4.65], [0.604, 5.231, 0.176], [1.166, 10.764, 2.901], [6.616, 4.774, 6.345], [10.584, 7.059, 2.067], [4.711, 5.754, 3.781], [4.816, 2.872, 4.599], [9.753, 1.377, 8.34], [0.992, 2.973, 1.266], [5.807, 3.269, 8.501], [3.092, 5.117, 8.816], [6.165, 9.028, 9.453], [10.491, 10.531, 5.276], [3.437, 4.748, 1.819], [1.144, 1.159, 6.707], [1.787, 9.638, 6.572], [4.639, 0.882, 7.708], [6.907, 0.997, 9.169], [10.448, 8.491, 7.062], [2.956, 1.447, 1.342], [10.549, 8.077, 4.407], [7.289, 2.164, 6.709], [8.059, 8.987, 4.989], [4.505, 7.322, 1.532], [3.613, 9.967, 10.421], [10.761, 10.061, 0.792], [10.404, 1.624, 2.632], [5.705, 9.386, 6.632], [6.668, 2.712, 1.632], [6.729, 0.561, 3.322], [8.288, 0.679, 1.077], [8.319, 3.888, 8.407], [1.785, 8.003, 1.089], [8.452, 10.521, 7.089], [10.646, 3.67, 7.22], [9.686, 5.805, 5.784], [9.794, 4.211, 2.132], [4.508, 1.737, 10.217], [10.671, 7.814, 10.166], [3.752, 9.764, 1.914], [3.43, 7.462, 9.986], [0.827, 6.169, 7.305], [5.238, 6.66, 8.364], [8.095, 6.198, 3.645], [9.161, 9.91, 9.581], [2.124, 8.613, 4.049], [1.088, 2.844, 9.144], [4.873, 5.135, 10.545], [1.859, 1.974, 3.992], [6.233, 5.444, 1.809], [3.131, 7.0, 6.538], [7.805, 8.821, 0.863]], "Si": [[4.182, 6.125, 9.495], [7.036, 3.645, 7.394], [5.395, 1.69, 8.875], [10.601, 9.455, 10.191], [9.882, 2.995, 3.375], [9.545, 9.404, 4.574], [4.646, 5.807, 2.082], [6.854, 1.128, 1.838], [10.731, 3.947, 0.76]]}}, "run_times": ["melt and quench on the learned potential PET-MAD-S 1.6 (with VASP's single points, to correct its pressure), 6 runs (97 to 100 atoms): 4,135 to 7,070 s each on 4 vCPUs (AMD EPYC, Intel Xeon).", "r²SCAN+rVV10 relaxation in VASP, 6 runs (97 to 100 atoms): 348 to 3,296 s each on 16 vCPUs (AMD EPYC, Intel Xeon).", "r²SCAN response to a field in VASP, 4 runs (97 to 100 atoms): 1,736 to 2,923 s each on 16 vCPUs (AMD EPYC, Intel Xeon).", "r²SCAN+rVV10 force constants in VASP, 4 runs (97 to 100 atoms): 627 to 1,079 s each on 16 vCPUs (AMD EPYC, Intel Xeon).", "r²SCAN+rVV10 elastic constants in VASP, 6 runs (97 to 100 atoms): 883 to 2,195 s each on 16 vCPUs (AMD EPYC, Intel Xeon).", "HSE06 levels in VASP, 4 runs (97 to 100 atoms): 222 to 340 s each on 16 vCPUs (AMD EPYC, Intel Xeon).", "r²SCAN optical spectrum in VASP, 4 runs (97 to 100 atoms): 501 to 1,101 s each on 16 vCPUs (AMD EPYC, Intel Xeon)."]}